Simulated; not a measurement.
{"formula": "La3MgPt8", "space_group": "R3m", "property": "orbital make-up of the electronic states", "method": {"name": "r²SCAN, with Löwdin's projections of the states", "program": "our DFT code", "known_error": "In our tests on 61 crystals, our DFT code and VASP agreed within 0.05 eV on a centre and 1 point on a share nine times in ten, but another choice of orbitals often changes a share by 10 to 60% of itself, and typically moves a centre by 0.1 eV, or by 0.3 for an early metal's d and 0.7 for a metal's p."}, "notes": ["Our DFT code projects the states on free atoms' orbitals, made orthogonal by Löwdin's method, and our own script averages over energy, so counts and shares are approximate.", "A shell's centre is the mean energy of the middle 80% of its filled states, over all its element's atoms, and its marks are the means around their 10% and 90% points. Its count includes its share of the bonds, so a formally empty shell has one too.", "Energies are from the Fermi level, and states are counted down to −12 eV, or −17 for La 5d. A shell may have gaps between its marks, so its centre is a mean and needn't be a level. Weight in a distant band can pull a mark far out, and the centre too.", "Densities of states are of both spins, and are converged to about 5%, except beside narrow peaks and in dips. Those at the Fermi level are averaged over about 0.1 eV, so beside a steep edge they take in its tail.", "The rest of the states lies in shells that aren't named, such as most elements' outer s, or in no orbital, as between the atoms. Most metals' empty p shells aren't projected on, so their neighbours' counts and shares take in part of that weight.", "The d shell of La is wide enough to take in part of the neighbours' states, so its weight in the filled states and at the Fermi level can be too high.", "The f shell of La is empty in the free atom, so its count is mixed in from other states, and its weight in the filled states and at the Fermi level depends much on the projection.", "These states are calculated without spin–orbit coupling, which would split Pt 5d."], "values": {"filled_shells": {"La 5d": {"electrons_per_atom": 2.3, "centre_eV": -3.33, "lower_mark_eV": -5.9, "upper_mark_eV": -0.5}, "La 4f": {"electrons_per_atom": 0.2, "centre_eV": -2.51, "lower_mark_eV": -4.9, "upper_mark_eV": -0.4}, "Pt 5d": {"electrons_per_atom": 8.9, "centre_eV": -3.46, "lower_mark_eV": -5.5, "upper_mark_eV": -1.5}}, "states_at_the_fermi_level_per_eV_per_atom": 0.43, "mean_states_per_eV_per_atom_in_ranges_from_the_fermi_level": {"−1.5 to 0 eV": 0.54, "−0.3 to 0 eV": 0.55, "0 to 0.3 eV": 0.35, "0 to 1.5 eV": 0.53}, "shares_at_the_fermi_level_percent": {"Pt 5d": 46, "La 5d": 20, "La 4f": 3, "the rest": 30}, "states_at_the_fermi_level_per_eV_per_atom_of_its_element": {"La 5d": 0.34, "La 4f": 0.06, "Pt 5d": 0.3}}, "structure": {"cell": {"a": 5.478, "c": 26.811}, "sites": [["La", "3a", 0, 0, 0], ["La", "3a", 0, 0, 0.1279], ["La", "3a", 0, 0, 0.5119], ["Mg", "3a", 0, 0, 0.6368], ["Pt", "3a", 0, 0, 0.3162], ["Pt", "3a", 0, 0, 0.8168], ["Pt", "9b", 0.1675, 0.8325, 0.3991], ["Pt", "9b", 0.1673, 0.8327, 0.901]], "relaxed_in": "r²SCAN", "starting_structure": "a calculated one from the Alexandria database"}, "ground_state": {"method": "r²SCAN", "program": "our DFT code", "energy_above_hull_meV_per_atom": 28, "magnetic_order": "none"}, "notes_on_the_results": {"notes": ["Within 1.5 eV of the Fermi level the density of states, per eV and atom and averaged over about 0.1 eV, is highest (1.08) at the lower end of that range. Within 1.5 eV of the Fermi level it is lowest (0.34) at +0.15 eV."]}, "run_times": {"this_property": ["Our DFT code, r²SCAN single point with density of states (12 atoms, 8×8×8 k-mesh, 14×14×14 k-mesh for the density of states): 88 s on 16 vCPUs (AMD EPYC)."]}}